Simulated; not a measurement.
{"material": "SnS₂ on MoO₃", "family": "stacked monolayers of unlike semiconductors", "design": {"first": "MoO3", "second": "SnS2"}, "what": "The band offsets of one monolayer on another. The barrier for an electron is the second sheet's conduction edge less the first's, and for a hole the first's valence edge less the second's. Where a sheet's two faces are of different elements, the one named last faces the other sheet. A polar sheet's free structure may be given either way up. No sheet's stability was tested. Structures are Cartesian, in Å.", "method": "The programs are VASP 6.6.1 (our patched build r9) and our DFT code, both without spin polarisation. Each free sheet is relaxed in r²SCAN+rVV10 in VASP, within its structure type, after a rough relaxation in PBEsol. Its band edges against the vacuum are from HSE06 in VASP, plus a shift by spin–orbit coupling. Its r²SCAN edges, which are given for comparison, are also VASP's, without the coupling. For MoO₃, the spin–orbit shift is from r²SCAN in VASP. For SnS₂, the spin–orbit shift is from r²SCAN in VASP. A slightly strained common cell gives the spacing, the binding and the dipole that joining makes, which is added to the offsets. The stack is relaxed in r²SCAN+rVV10 in VASP, with no dipole correction, and then in our DFT code, with a dipole correction, to forces of 0.03 eV/Å. Its binding and dipole are from single points in r²SCAN+rVV10 in our DFT code, with a dipole correction and without spin–orbit coupling. The common cell stands for a twisted or incommensurate stack, on which the spacing and binding depend. The sheets' mixing of states and screening of each other are left out, as are excitons, and an alloy is one ordered cell. The check against measurements used only VASP, with spin–orbit shifts from r²SCAN, so the steps in our DFT code are untested against measurement.", "check_against_measurements": {"summary": "No barrier for electrons was scored against a measurement in this family. Five between dichalcogenides of Mo, W or Pt were missed by 0.07 eV on average (Baranowski 2017, Li 2021, Catanzaro 2023, Zhao 2024, Zhang 2025). The one that was found for another sheet, from MoS₂ into BN, is converted from two measurements for holes that disagree (Xing 2020, Huberich 2026), and the calculation is 1.3 eV under their mean. The barrier for holes failed its check, mostly through doubtful measurements that it missed by up to 2.8 eV, as from WSe₂ into SnS₂ (Zribi 2019). It was 0.4 to 0.5 eV too small into BN from three dichalcogenides (Ulstrup 2019, Sushko 2020, Magorrian 2022), and 0.4 too large from MoSe₂ into PbI₂ (Xiao 2020). From WS₂ into GaS it is 0.97 eV, against 0.58 for stoichiometric GaS and 0.92 for a sulphur-poor film (Lu 2021). The least change below is a guess from those misses. No binding energy was checked.", "properties": {"barrier for electrons": {"bar": "unchecked", "least_change_taken_as_resolved": "0.6 eV"}}, "failed": {"barrier for holes": "an error in a change of 1.12 eV, against a bar of 0.35 and 1.07 for predicting no change, mostly through three doubtful measurements among nine"}}, "caution": "Some of these results are doubtful; see the notes after them.", "first": {"name": "MoO3", "formula": "MoO3", "structure_type": "a double layer of distorted octahedra, as in α-MoO₃", "edges_against_the_facing_vacuum_eV": {"r2SCAN": {"valence": -8.872, "conduction": -6.752}, "HSE06": {"valence": -9.577, "conduction": -6.537}, "HSE06_with_spin_orbit_shift": {"valence": -9.576, "conduction": -6.539}}, "edges_in_this_cell's_zone": ["1.18 Å⁻¹ from Γ", "Γ"], "gap_eV": 3.037, "least_direct_gap_eV": 4.009, "vacuum_rise_from_far_to_facing_side_eV": 0.0, "before_relaxing": {"symbols": ["Mo", "O", "Mo", "O", "O", "O", "O", "O"], "cell": [[3.697, 0.0, 0.0], [0.0, 3.962, 0.0], [0.0, 0.0, 20.131664]], "positions": [[2.77275, 0.33677, 8.661814], [0.92425, 0.007528, 9.180178], [0.92425, 3.62523, 11.46985], [2.77275, 2.064598, 8.844766], [2.77275, 3.954472, 10.951486], [2.77275, 0.137878, 7.0], [0.92425, 1.897402, 11.286898], [0.92425, 3.824122, 13.131664]]}, "relaxed": {"symbols": ["Mo", "O", "Mo", "O", "O", "O", "O", "O"], "cell": [[3.667456, 0.0, 0.0], [0.0, 3.869042, 0.0], [0.0, 0.0, 20.28206]], "positions": [[2.750592, 0.274775, 8.664203], [0.916864, -0.008938, 9.208297], [0.916864, 3.594267, 11.617857], [2.750592, 2.016158, 8.907347], [2.750592, 3.877981, 11.073763], [2.750592, 0.137894, 7.0], [0.916864, 1.852884, 11.374713], [0.916864, 3.731148, 13.28206]]}}, "second": {"name": "SnS2", "formula": "SnS2", "structure_type": "octahedra, like CdI₂", "edges_against_the_facing_vacuum_eV": {"r2SCAN": {"valence": -7.094, "conduction": -5.125}, "HSE06": {"valence": -7.396, "conduction": -4.936}, "HSE06_with_spin_orbit_shift": {"valence": -7.391, "conduction": -4.934}}, "edges_in_this_cell's_zone": ["0.28 Å⁻¹ from Γ", "M"], "gap_eV": 2.457, "least_direct_gap_eV": 2.74, "vacuum_rise_from_far_to_facing_side_eV": 0.0, "before_relaxing": {"symbols": ["S", "Sn", "S"], "cell": [[3.4892, 0.0, 0.0], [-1.7446, 3.021736, 0.0], [0.0, 0.0, 16.753491]], "positions": [[-0.0, 2.014491, 7.0], [0.0, 0.0, 8.376745], [1.7446, 1.007245, 9.753491]]}, "relaxed": {"symbols": ["S", "Sn", "S"], "cell": [[3.656027, 0.0, 0.0], [-1.828014, 3.166213, 0.0], [0.0, 0.0, 16.933342]], "positions": [[-0.0, 2.110808, 7.0], [-0.0, 0.0, 8.466671], [1.828014, 1.055404, 9.933342]]}}, "alignment": "type II, with electrons in MoO₃ and holes in SnS₂, 0.87 eV apart", "barriers_from_first_into_second_eV": {"electron": 1.585, "hole": -2.166}, "stack": {"principal_strains": [[-0.0016, -0.009], [0.0092, 0.0016]], "spacing_A": 2.875, "rigid_binding_meV_per_A2": 9.15, "rise_of_second_sheet_by_the_dipole_eV": -0.02, "before_relaxing": {"symbols": ["Mo", "O", "Mo", "O", "O", "O", "O", "O", "Mo", "O", "Mo", "O", "O", "O", "O", "O", "Mo", "O", "Mo", "O", "O", "O", "O", "O", "Mo", "O", "Mo", "O", "O", "O", "O", "O", "Mo", "O", "Mo", "O", "O", "O", "O", "O", "Mo", "O", "Mo", "O", "O", "O", "O", "O", "Mo", "O", "Mo", "O", "O", "O", "O", "O", "Mo", "O", "Mo", "O", "O", "O", "O", "O", "Mo", "O", "Mo", "O", "O", "O", "O", "O", "Mo", "O", "Mo", "O", "O", "O", "O", "O", "S", "Sn", "S", "S", "Sn", "S", "S", "Sn", "S", "S", "Sn", "S", "S", "Sn", "S", "S", "Sn", "S", "S", "Sn", "S", "S", "Sn", "S", "S", "Sn", "S", "S", "Sn", "S", "S", "Sn", "S", "S", "Sn", "S"], "cell": [[7.323493, 0.0, 0.0], [3.661745, 19.172031, 0.0], [0.0, 0.0, 26.266402]], "positions": [[4.577182, 15.06531, 8.664203], [6.408055, 15.346483, 9.208297], [6.408055, 11.775534, 11.617857], [4.577182, 13.339516, 8.907347], [4.577182, 11.49436, 11.073763], [4.577182, 15.200965, 7.0], [6.408055, 13.501328, 11.374713], [6.408055, 11.639878, 13.28206], [4.577182, 11.230903, 8.664203], [6.408056, 11.512077, 9.208297], [6.408056, 7.941128, 11.617857], [4.577182, 9.505109, 8.907347], [4.577183, 7.659953, 11.073763], [4.577182, 11.366559, 7.0], [6.408056, 9.666922, 11.374713], [6.408056, 7.805472, 13.28206], [4.577183, 7.396497, 8.664203], [6.408056, 7.67767, 9.208297], [6.408056, 4.106721, 11.617857], [4.577183, 5.670703, 8.907347], [4.577183, 3.825547, 11.073763], [4.577183, 7.532153, 7.0], [6.408056, 5.832515, 11.374713], [6.408056, 3.971066, 13.28206], [4.577183, 3.562091, 8.664203], [6.408056, 3.843264, 9.208297], [6.408056, 0.272315, 11.617857], [4.577183, 1.836297, 8.907347], [8.238928, 19.163172, 11.073763], [4.577183, 3.697747, 7.0], [6.408056, 1.998109, 11.374713], [6.408056, 0.13666, 13.28206], [8.238928, 15.06531, 8.664203], [10.069802, 15.346483, 9.208297], [2.746309, 11.775534, 11.617857], [8.238929, 13.339516, 8.907347], [8.238929, 11.49436, 11.073763], [8.238928, 15.200965, 7.0], [2.746309, 13.501328, 11.374713], [2.746309, 11.639878, 13.28206], [8.238929, 11.230903, 8.664203], [2.746309, 11.512077, 9.208297], [2.746309, 7.941128, 11.617857], [8.238929, 9.505109, 8.907347], [8.238929, 7.659953, 11.073763], [8.238929, 11.366559, 7.0], [2.746309, 9.666922, 11.374713], [2.746309, 7.805472, 13.28206], [8.238929, 7.396497, 8.664203], [2.746309, 7.67767, 9.208297], [2.74631, 4.106721, 11.617857], [8.238929, 5.670703, 8.907347], [0.915436, 3.825547, 11.073763], [8.238929, 7.532153, 7.0], [2.746309, 5.832515, 11.374713], [2.74631, 3.971066, 13.28206], [0.915436, 3.562091, 8.664203], [2.74631, 3.843264, 9.208297], [2.74631, 0.272315, 11.617857], [0.915436, 1.836297, 8.907347], [4.577182, 19.163172, 11.073763], [0.915436, 3.697747, 7.0], [2.74631, 1.998109, 11.374713], [2.74631, 0.13666, 13.28206], [4.577182, 18.899716, 8.664203], [2.74631, 0.008858, 9.208297], [6.408055, 15.60994, 11.617857], [4.577182, 17.173922, 8.907347], [4.577182, 15.328766, 11.073763], [4.577182, 19.035371, 7.0], [6.408055, 17.335734, 11.374713], [6.408055, 15.474284, 13.28206], [8.238928, 18.899716, 8.664203], [6.408056, 0.008858, 9.208297], [10.069802, 15.60994, 11.617857], [8.238928, 17.173922, 8.907347], [8.238928, 15.328766, 11.073763], [8.238928, 19.035371, 7.0], [10.069802, 17.335734, 11.374713], [10.069802, 15.474284, 13.28206], [7.633491, 15.08158, 19.266402], [5.802619, 16.146692, 17.799731], [5.802618, 14.016466, 16.33306], [3.971745, 15.08158, 19.266402], [9.464365, 16.146692, 17.799731], [9.464365, 14.016466, 16.33306], [5.802618, 11.886241, 19.266402], [3.971746, 12.951354, 17.799731], [3.971745, 10.821128, 16.33306], [9.464365, 11.886241, 19.266402], [7.633492, 12.951354, 17.799731], [7.633492, 10.821128, 16.33306], [3.971745, 8.690903, 19.266402], [2.140873, 9.756015, 17.799731], [2.140872, 7.625789, 16.33306], [7.633492, 8.690903, 19.266402], [5.802619, 9.756015, 17.799731], [5.802619, 7.625789, 16.33306], [5.802619, 5.495564, 19.266402], [3.971746, 6.560677, 17.799731], [3.971746, 4.430451, 16.33306], [2.140872, 5.495564, 19.266402], [7.633492, 6.560677, 17.799731], [7.633492, 4.430451, 16.33306], [3.971746, 2.300226, 19.266402], [2.140873, 3.365338, 17.799731], [2.140873, 1.235112, 16.33306], [7.633492, 2.300226, 19.266402], [5.802619, 3.365338, 17.799731], [5.802619, 1.235112, 16.33306], [5.802618, 18.276918, 19.266402], [0.31, 0.17, 17.799731], [3.971745, 17.211805, 16.33306], [9.464364, 18.276918, 19.266402], [3.971746, 0.17, 17.799731], [7.633491, 17.211805, 16.33306]]}, "relaxed": {"symbols": ["Mo", "O", "Mo", "O", "O", "O", "O", "O", "Mo", "O", "Mo", "O", "O", "O", "O", "O", "Mo", "O", "Mo", "O", "O", "O", "O", "O", "Mo", "O", "Mo", "O", "O", "O", "O", "O", "Mo", "O", "Mo", "O", "O", "O", "O", "O", "Mo", "O", "Mo", "O", "O", "O", "O", "O", "Mo", "O", "Mo", "O", "O", "O", "O", "O", "Mo", "O", "Mo", "O", "O", "O", "O", "O", "Mo", "O", "Mo", "O", "O", "O", "O", "O", "Mo", "O", "Mo", "O", "O", "O", "O", "O", "S", "Sn", "S", "S", "Sn", "S", "S", "Sn", "S", "S", "Sn", "S", "S", "Sn", "S", "S", "Sn", "S", "S", "Sn", "S", "S", "Sn", "S", "S", "Sn", "S", "S", "Sn", "S", "S", "Sn", "S", "S", "Sn", "S"], "cell": [[7.323493, 0.0, 0.0], [3.661745, 19.172031, 0.0], [0.0, 0.0, 26.289701]], "positions": [[4.633628, 15.38958, 8.72924], [6.468135, 15.656565, 9.277253], [6.483535, 12.052999, 11.685949], [4.644347, 13.648953, 8.980303], [4.650426, 11.789121, 11.137667], [4.630484, 15.52134, 7.0692], [6.476598, 13.794319, 11.442005], [6.490029, 11.906166, 13.346067], [4.650388, 11.55429, 8.716995], [6.480529, 11.823668, 9.262679], [6.493801, 8.229618, 11.690033], [4.649785, 9.813341, 8.970356], [4.656481, 7.957374, 11.14598], [4.650728, 11.684463, 7.056873], [6.480203, 9.964882, 11.408854], [6.51046, 8.131682, 13.353274], [4.655488, 7.717818, 8.720603], [6.484139, 7.986632, 9.26477], [6.448594, 4.396191, 11.70663], [4.645778, 5.979129, 8.988681], [4.629304, 4.12589, 11.159937], [4.657248, 7.834328, 7.059516], [6.475227, 6.135703, 11.444921], [6.417228, 4.282171, 13.368228], [4.630686, 3.885556, 8.735636], [6.465838, 4.153437, 9.282779], [6.510233, 0.555834, 11.699387], [4.645938, 2.145857, 8.995483], [8.328698, 19.461254, 11.151302], [4.62726, 4.00864, 7.075014], [6.479696, 2.298808, 11.460247], [6.546491, 0.413485, 13.358355], [8.295373, 15.389582, 8.729243], [10.12988, 15.656564, 9.277252], [2.821788, 12.053, 11.685947], [8.306096, 13.648954, 8.980306], [8.312175, 11.789121, 11.137667], [8.29223, 15.521339, 7.069203], [2.814847, 13.794321, 11.442003], [2.828283, 11.906167, 13.346065], [8.312137, 11.554291, 8.716994], [2.818783, 11.82367, 9.262682], [2.832054, 8.22962, 11.690036], [8.311532, 9.813342, 8.970356], [8.318226, 7.957375, 11.14598], [8.312476, 11.684463, 7.056873], [2.818456, 9.964884, 11.408851], [2.848713, 8.131683, 13.353275], [8.317233, 7.717817, 8.720604], [2.822372, 7.986627, 9.264766], [2.786849, 4.396187, 11.706628], [8.30752, 5.979128, 8.988685], [0.967557, 4.125892, 11.159938], [8.318992, 7.834328, 7.059516], [2.813484, 6.135699, 11.444925], [2.755484, 4.28217, 13.368229], [0.968939, 3.885557, 8.735637], [2.804091, 4.153436, 9.282779], [2.848486, 0.555835, 11.699385], [0.984192, 2.145857, 8.99548], [4.666953, 19.461254, 11.151303], [0.965513, 4.008641, 7.075014], [2.817952, 2.29881, 11.460251], [2.884744, 0.413484, 13.358352], [4.664975, 19.224254, 8.734263], [2.829367, 0.320237, 9.282196], [6.453625, 15.888998, 11.697946], [4.649356, 17.48438, 8.990318], [4.632449, 15.622166, 11.149446], [4.668825, 19.352612, 7.073937], [6.477877, 17.629838, 11.448907], [6.426638, 15.748003, 13.358064], [8.326721, 19.224255, 8.734267], [6.491114, 0.320237, 9.282196], [10.11537, 15.888996, 11.697946], [8.311101, 17.484381, 8.99032], [8.294195, 15.622164, 11.149444], [8.33057, 19.352611, 7.07394], [10.139622, 17.629838, 11.448911], [10.088383, 15.748002, 13.358065], [7.476405, 14.359716, 19.082094], [5.650064, 15.48077, 17.674379], [5.639446, 13.401422, 16.122272], [3.81466, 14.359714, 19.082093], [9.31181, 15.480774, 17.674396], [9.301197, 13.401422, 16.122273], [5.650153, 11.211364, 18.99106], [3.815792, 12.280401, 17.53896], [3.826233, 10.134513, 16.079867], [9.311902, 11.211365, 18.991061], [7.477539, 12.280421, 17.538972], [7.487979, 10.134513, 16.079868], [3.813045, 8.0642, 19.05495], [1.986399, 9.074643, 17.551427], [1.973312, 6.882121, 16.193719], [7.474791, 8.0642, 19.054951], [5.648148, 9.074645, 17.551419], [5.635057, 6.882122, 16.193718], [5.65148, 4.869893, 19.211463], [3.815411, 5.878819, 17.703465], [3.829777, 3.703129, 16.340687], [1.989735, 4.869891, 19.211461], [7.477157, 5.878818, 17.703472], [7.491525, 3.703128, 16.340688], [3.81121, 1.62737, 19.302836], [1.986236, 2.690806, 17.838087], [1.970947, 0.573795, 16.383048], [7.472959, 1.62737, 19.302836], [5.647981, 2.69082, 17.838108], [5.632692, 0.573792, 16.383048], [5.6507, 17.552404, 19.23844], [0.151928, -0.499477, 17.826307], [3.828032, 16.607438, 16.27137], [9.312443, 17.552405, 19.23844], [3.813679, -0.499478, 17.826302], [7.489729, 16.607332, 16.271369]]}}, "notes_on_the_results": {"warnings": ["In this cell SnS₂ ripples by 0.3 Å from crest to trough, in r²SCAN+rVV10. The spacing is between the faces' mean heights, and the binding is against the sheets held in that shape."]}, "run_times": ["relaxation in r²SCAN+rVV10, in our DFT code (116 atoms): 381 s on 16 vCPUs (Intel Xeon).", "single point in r²SCAN+rVV10, in our DFT code, 3 runs (36 to 116 atoms): 24 to 72 s each on 16 vCPUs (AMD EPYC, Intel Xeon)."]}